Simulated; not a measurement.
{"property": "capture of carriers at a defect's level", "host": "α-Al₂O₃", "formula": "Al2O3", "space_group": "R-3c", "defect": "La on a site of Al next to Mg on a site of Al", "symbol": "La_Al–Mg_Al", "level": "(0/-1)", "series": ["Capture at the levels of La_Al–Mg_Al in α-Al₂O₃", "Capture at the (0/-1) level of La_Al in α-Al₂O₃, alone and with a neighbouring defect", "Capture at the (0/-1) level of Mg_Al in α-Al₂O₃, alone and with a neighbouring defect"], "method": "Every value is calculated by DFT, and not measured, in our plane-wave PAW DFT code. Each is under its method's name: the screened hybrid HSE06; DD-r²SCAN, which is r²SCAN with a share of 1/ε∞ = 0.322 of unscreened exact exchange; the middle-range hybrid HISS; or plain r²SCAN, whose gap is too narrow. The cell has 190 sites, on r²SCAN's lattice, with one mean-value k-point and smooth cutoffs centred on 510 eV (HSE06 and HISS) and 540 eV (DD-r²SCAN and r²SCAN). Each charge's start came from a search of many sites, shapes and spins in r²SCAN and HSE06, on an earlier build. HSE06 relaxed those starts. To find two states that a downhill path joins, one charge's structure is then given the other charge and relaxed. Each method relaxed both states at those spins, and followed each along the line through the minima, with closed shells kept unpolarised. Lower electronic states were searched for at both minima's structures, and not at the other points. The points take a looser SCF tolerance than the default, which moved a test's energy by under 0.2 meV. Where the carrier leaves its orbital on the defect, the difference of the two curves is extended as a straight line. Levels have Kumagai and Oba's correction (Phys. Rev. B 89, 195205), and count from that method's own band edges. The ions beyond the cell are added, as a second vibration that a point charge displaces, to the relaxation energies, Huang–Rhys factors, light, barriers and cross-sections. Cross-sections follow Alkauskas, Yan and Van de Walle (Phys. Rev. B 90, 075202), on each method's anharmonic curves. All take HSE06's electron–phonon coupling with the bands within 26 meV of the edge, uncorrected for the cell's charge, and a point charge's Sommerfeld factor at HSE06's harmonic mean mass. That analysis is by our own code. There is no spin–orbit coupling, dispersion term, vibrational entropy or narrowing of the gap by vibrations.", "lab_check": {"result": "This kind missed most of the marks that were set before it was compared with measurements. Only its levels passed. The figures are HSE06's, mostly for Si, Ge and GaN, and no gate oxide or silicon nitride was checked.", "levels": "Passed in HSE06 and DD-r²SCAN, and missed in the other two. 55 of 57 were found, and missed by 0.13 eV on average (10% of the gap), and by up to 0.67. DD-r²SCAN's missed by 0.13, HISS's by 0.18 and r²SCAN's by 0.28. Differences within a host missed by 0.14 eV, which is 90% of their mean size, though those over 0.2 eV had the right sign in 93% of pairs. The only three in oxides (Ga₂O₃ and ZnO) were all about 0.4 eV too shallow (34 to 71% of their depth). HSE06's gaps of GaN and AlN are 8% too narrow, and the other hybrids' 5 to 16% too wide. Oxides' gaps may be further off.", "relaxation_energies": "Missed. 20 were too large by 0.17 eV on average (53% of the measured mean), as an offset and not a factor, and the other hybrids' were larger still. In GaN about 0.07 eV of that comes from how the measured ones are defined. Changes within a host were good to 28%, and those over 0.1 eV had the right sign in 96% of pairs. Ten phonon energies were 37% too low, largely as they leave out the ions beyond the cell.", "light": "Missed. All 16 energies were too low, by 0.45 eV on average (17%; DD-r²SCAN's missed by 12% and HISS's by 11%) and by up to 1.3 in ZnO, though changes over 0.2 eV within a host all had the right sign. Ten widths in GaN were within 11% on average, but their order was unreliable.", "cross_sections": "Missed badly. 30 of 44 got a value. The 16 that release under three times their relaxation energy were off by a median factor of 10, and by up to 10⁵. The other 14 were off by a median factor of about 6,000, and by up to 10¹⁰ or more, nearly all too low, as were all 7 at attractive centres.", "barriers": "Missed. The cross-sections' own had a value for only 11, which missed by 0.02 eV on average, or as much as their size. Of the 16 classical barriers on the curves, 8 were under 0.1 eV, and the rest were 0.12 to 2.3 eV. So a high barrier or a small cross-section here doesn't show that the real capture is slow."}, "known_error": "A random sample, of 69 levels of 25 defects, was repeated in HSE06 in a cell about twice as large, at one k-point. In gaps over 2 eV the levels moved by 0.3% of the gap on average, the relaxation energies by 1.5% of their mean and the barriers by 5% of theirs. In narrower gaps those were 1.3%, 7% and 27%, the last mostly in a few cases. Cross-sections typically moved under twofold, but at worst by over 10⁵ (in Ge). By the later, fuller set of those repeats, about one in nine distances between the minima, and one in seven Huang–Rhys factors, moved by 10% or more. Searching 26 crossings in all coordinates changed their barriers by about 20% of their mean, and lowered 5 by over 0.1 eV. In a small cell, VASP's HSE06 repeated 172 sums of the two relaxation energies to 0.3% of their mean in the wider gaps, and to 0.5% in the narrower. In one more it ended in another electronic state, and was 55% higher. A barrier that rests on an extended curve is rough. Searching 61 defects again, with three times the random moves, found a lower state at 7 of their 183 stable charges (4%).", "definitions": "Q is the mass-weighted distance along the straight line from the higher charge's minimum (x = 0) to the lower's (x = 1). A charge's relaxation energy is its energy at the other's structure above its own minimum. Its phonon energy is from the cell's curvature along Q about that minimum, and its Huang–Rhys factor counts the phonons in its relaxation. A barrier on the curves is the least classical energy at which the two states meet, with the carrier at its band's edge. Tunnelling or a crossing off the line can make a real activation energy far lower, and a repulsive centre's field adds to it. Marcus's is (released − λ)²/4λ, for the mean relaxation energy λ, where the two are within twofold. A capture is inverted if it releases more than the final charge's relaxation energy. Light's energies are vertical ones, between the level and that band's edge. They're given where they lie in the gap and both charges keep the carrier on the defect, and don't show that it glows. A width is at half height, for a Gaussian. It takes one vibration along the line for all those in the cell, and so is narrower than they would give wherever soft and stiff ones both take part. A cross-section is for direct capture by many phonons alone, into one final structure, and is the coefficient over √(3kT/m), with the density-of-states mass. It leaves out capture through excited or hydrogen-like states, other vibrations, Auger capture and light, so a real one can be far larger. The carrier is taken to be in its band, though many oxides trap holes by themselves. A host's atom between the sites, with an empty site beside it, has sometimes just swung aside by about 1 Å, with its bonds whole. A small v is a vacancy.", "band_gap_eV": {"HSE06": 8.11, "DD-r²SCAN": 10.15, "HISS": 9.45, "r²SCAN": 7.15}, "level_above_valence_band_eV": {"HSE06": 1.49, "DD-r²SCAN": 2.42, "HISS": 1.89, "r²SCAN": 0.92}, "distance_between_the_minima_u½Å": {"HSE06": 1.78, "DD-r²SCAN": 1.88, "HISS": 1.89, "r²SCAN": 1.42}, "longest_move_of_an_atom_Å": {"HSE06": 0.17, "DD-r²SCAN": 0.19, "HISS": 0.19, "r²SCAN": 0.11}, "part_of_each_relaxation_energy_from_ions_beyond_the_cell_eV": 0.39, "states": [{"charge": 0, "net_spin_μB": 1, "structure_in_HSE06": "One Mg lies on a 6-fold site of Al, with 6 O at 1.88 to 2.27 Å. One La lies 0.57 Å from a 6-fold site of Al, with 10 O at 2.14 to 3.01 Å. Those two atoms are 3.24 Å apart.", "relaxation_is_a_rough_one_from_an_extended_curve_in": "r²SCAN", "relaxation_energy_eV": {"HSE06": 1.05, "DD-r²SCAN": 1.33, "HISS": 1.31, "r²SCAN": 0.75}, "phonon_energy_meV": {"HSE06": 47, "DD-r²SCAN": 51, "HISS": 50, "r²SCAN": 39}, "Huang_Rhys_factor": {"HSE06": 18.0, "DD-r²SCAN": 22.0, "HISS": 22.0, "r²SCAN": 13.0}}, {"charge": -1, "net_spin_μB": 0, "structure_in_HSE06": "One Mg lies on a 6-fold site of Al, with 6 O at 1.92 to 2.14 Å. One La lies 0.57 Å from a 6-fold site of Al, with 9 O at 2.11 to 2.88 Å. Those two atoms are 3.25 Å apart.", "relaxation_energy_eV": {"HSE06": 1.57, "DD-r²SCAN": 1.81, "HISS": 1.82, "r²SCAN": 1.05}, "phonon_energy_meV": {"HSE06": 56, "DD-r²SCAN": 59, "HISS": 59, "r²SCAN": 53}, "Huang_Rhys_factor": {"HSE06": 24.0, "DD-r²SCAN": 28.0, "HISS": 28.0, "r²SCAN": 16.0}}], "electron_capture": {"reaction": "La_Al–Mg_Al(0) + e⁻ → La_Al–Mg_Al(-1)", "centre": "neutral", "energy_released_eV": {"HSE06": 6.63, "DD-r²SCAN": 7.73, "HISS": 7.55, "r²SCAN": 6.23}, "barrier_on_the_curves_eV": {"HSE06": "over 2.5", "DD-r²SCAN": "over 2.5", "HISS": "over 2.5", "r²SCAN": "over 2.5"}, "Marcus's_barrier_eV": {"HSE06": "over 2.5", "DD-r²SCAN": "over 2.5", "HISS": "over 2.5", "r²SCAN": "over 2.5"}, "emitted_light_eV": {"HSE06": 5.06, "DD-r²SCAN": 5.92, "HISS": 5.73, "r²SCAN": 5.19}, "its_width_at_0_K_eV": {"HSE06": 0.81, "DD-r²SCAN": 0.86, "HISS": 0.87, "r²SCAN": 0.69}, "absorbed_light_that_frees_the_carrier_eV": {"HSE06": 7.68, "DD-r²SCAN": 9.06, "HISS": 8.86}, "doubts_on_the_cross_section": "In HSE06 the capture releases over three times its relaxation energy, where one vibration gives far too little, and other routes usually take over.", "direct_multiphonon_cross_section_at_300_K_cm²": {"HSE06": "under 1e-24", "DD-r²SCAN": "under 1e-24", "HISS": "under 1e-24", "r²SCAN": "under 1e-24"}, "in_HSE06": {"coupling_eV_per_u½Å": 0.013, "coupling_taken_at": "La_Al–Mg_Al(-1)", "Sommerfeld_factor_at_300_K": 1.0}}, "hole_capture": {"reaction": "La_Al–Mg_Al(-1) + h⁺ → La_Al–Mg_Al(0)", "centre": "attractive", "energy_released_eV": {"HSE06": 1.49, "DD-r²SCAN": 2.42, "HISS": 1.89, "r²SCAN": 0.92}, "barrier_rests_on_an_extended_curve_in": "HSE06, DD-r²SCAN, HISS and r²SCAN", "barrier_on_the_curves_eV": {"HSE06": 0.07, "DD-r²SCAN": "0.2 to 0.4, by where the extension begins", "r²SCAN": 0.01}, "Marcus's_barrier_eV": {"HSE06": 0.01, "DD-r²SCAN": 0.12, "HISS": 0.02, "r²SCAN": 0.0}, "emitted_light_eV": {"HSE06": 0.43, "DD-r²SCAN": 1.09, "HISS": 0.58}, "its_width_at_0_K_eV": {"DD-r²SCAN": 0.61}, "absorbed_light_that_frees_the_carrier_eV": {"HSE06": 3.06, "DD-r²SCAN": 4.23, "HISS": 3.71, "r²SCAN": 1.96}, "doubts_on_the_cross_section": "With the coupling at La_Al–Mg_Al(-1) instead, HSE06 gives 2.6e-15 cm². A value over 2.0e-14 cm² passes what s-wave scattering allows at 300 K, so it only shows that the capture is very fast.", "direct_multiphonon_cross_section_at_300_K_cm²": {"HSE06": 6.3e-14, "HISS": 3.6e-14, "r²SCAN": 1.3e-13}, "its_range_among_the_hybrids_in_decades": 0.2, "in_HSE06": {"coupling_eV_per_u½Å": 0.039, "coupling_taken_at": "La_Al–Mg_Al(0)", "Sommerfeld_factor_at_300_K": 15.0, "coefficient_at_300_K_cm³_per_s": 5e-07, "cross_section_cm²": {"150 K": 1.2e-13, "450 K": 4.8e-14}, "its_activation_energy_near_300_K_eV": -0.02}}, "agreement_between_methods": {"the_level_lies": {"in the gap's lower half": "HSE06, DD-r²SCAN, HISS and r²SCAN"}, "the_lower_barrier_on_the_curves_is": {"the hole's": "HSE06, HISS and r²SCAN"}, "the_electron's_capture_is": {"inverted": "HSE06, DD-r²SCAN, HISS and r²SCAN"}, "the_hole's_capture_is": {"inverted": "HSE06, DD-r²SCAN, HISS and r²SCAN"}, "range_of_λ_among_the_hybrids_as_percent_of_its_mean": 17}, "atoms_in_HSE06": {"orbital_that_takes_the_carrier": "By Löwdin's projections at x = 0.5 and one k-point, which can make like atoms differ, it has 36% on O8 (mostly p), 36% on O4 (mostly p) and 8% on La1 (mostly p), and 2% on the half of the atoms that is furthest from the defect.", "bonds_and_near_distances_that_change_most_Å_from_0_to_-1": ["O4–O8 2.11 → 2.35", "Al1–O8 1.928 → 1.788", "O8–Mg1 2.266 → 2.140", "Al2–O4 1.867 → 1.779", "O11–Al4 1.903 → 1.987", "O10–La1 3.216 → 3.138", "O2–Mg1 1.937 → 2.010"], "columns": "atom | place at x = 0, in Å from the defect's middle | move to x = 1, in Å | moments at x = 0 and 1, in μB | Bader charges likewise", "nearest_atoms": ["Mg1 | -1.15 0.70 -0.90 | -0.06 -0.04 0.12 | 0.01 0.00 | 1.74 1.74", "La1 | 1.15 -0.70 0.90 | 0.07 -0.01 -0.01 | 0.04 0.00 | 2.12 2.09", "O1 | -2.14 2.15 -1.58 | 0.01 -0.01 0.01 | 0.00 0.00 | -1.72 -1.72", "O2 | 0.69 0.74 -1.49 | -0.03 0.01 0.00 | 0.00 0.00 | -1.71 -1.71", "O3 | -1.92 -0.96 -1.64 | 0.00 0.00 0.01 | 0.00 0.00 | -1.72 -1.72", "O4 | -1.01 -0.58 0.63 | 0.13 -0.10 0.04 | 0.38 0.00 | -1.30 -1.60", "O5 | 2.40 1.02 0.60 | 0.01 0.04 0.00 | 0.01 0.00 | -1.62 -1.64", "O6 | 2.20 -2.55 0.61 | 0.02 -0.04 -0.01 | 0.00 0.00 | -1.63 -1.64", "O7 | -0.34 1.91 0.69 | 0.01 0.01 0.00 | 0.00 0.00 | -1.71 -1.71", "O8 | -2.70 0.68 0.76 | -0.04 0.08 -0.03 | 0.45 0.00 | -1.32 -1.71", "O9 | 2.77 -0.68 2.83 | 0.02 0.01 0.02 | 0.01 0.00 | -1.67 -1.68", "Al1 | -3.52 2.08 -0.28 | 0.00 -0.02 0.06 | 0.01 0.00 | 2.59 2.59", "Al2 | -1.29 -2.17 -0.30 | 0.03 0.03 0.04 | 0.01 0.00 | 2.59 2.59", "Al3 | -1.20 0.71 2.04 | -0.02 -0.04 -0.09 | 0.01 0.00 | 2.59 2.59", "O10 | 4.36 -0.60 0.63 | -0.01 0.00 0.00 | 0.00 0.00 | -1.72 -1.72", "Al4 | -3.55 -0.78 1.52 | 0.03 0.08 -0.05 | 0.01 0.00 | 2.59 2.59", "O11 | -4.25 -2.01 2.80 | -0.01 0.02 -0.01 | 0.00 0.00 | -1.73 -1.73"]}, "curves_in_HSE06": {"columns": "x | Q in u½Å | the cell's energy in eV above its own minimum, of La_Al–Mg_Al(0) | of La_Al–Mg_Al(-1). Brackets mark a point that the curve leaves out, as one charge's electrons are changing their state there or before it, and a dash one that wasn't obtained.", "points": ["-1.65 | -2.93 | 2.614 | 8.223", "-1.23 | -2.19 | 1.412 | 5.831", "-0.83 | -1.47 | 0.613 | 3.894", "-0.42 | -0.75 | 0.155 | 2.367", "0.00 | 0.00 | 0.000 | 1.175", "0.25 | 0.44 | 0.050 | 0.664", "0.50 | 0.89 | 0.191 | 0.297", "0.75 | 1.33 | 0.403 | 0.075", "1.00 | 1.78 | 0.660 | 0.000", "1.34 | 2.39 | (1.060) | 0.143", "1.70 | 3.02 | (1.564) | 0.606", "2.06 | 3.66 | – | 1.409", "2.43 | 4.31 | – | 2.612"]}, "host_crystal": {"primitive_cell_Å": ["-4.7596 0.0000 0.0000", "2.3798 -4.1219 0.0000", "-2.3798 1.3740 4.3321"], "supercell_matrix": [[-2, -3, -1], [0, 2, -1], [3, 0, -1]], "nearest_image_Å": 12.7, "means_over_directions_in_r²SCAN": {"optical_permittivity": 3.1, "static_permittivity": 10.1, "mean_longitudinal_optical_phonon_meV": 108}, "masses_of_one_band_and_valley_in_HSE06": {"electron": {"density_of_states": 0.38, "harmonic_mean": 0.38}, "hole": {"density_of_states": 2.1, "harmonic_mean": 0.9}}}, "run_times": ["HSE06 relaxation and search for lower electronic states in our DFT code, 3 runs (190 atoms): 23 to 24 s each on one H100.", "HSE06 in our DFT code: both charges' relaxations, the points of both curves, and the searches for lower electronic states (190 atoms): 151 s on one H100.", "HSE06 relaxation of the perfect supercell, and band edges in the primitive cell, in our DFT code (190 atoms): 22 s on one H200.", "HSE06 electron–phonon couplings with the band edges in our DFT code (190 atoms): 125 s on one H100.", "DD-r²SCAN in our DFT code: both charges' relaxations, the points of both curves, and the searches for lower electronic states (190 atoms): 234 s on one H100.", "DD-r²SCAN relaxation of the perfect supercell, and band edges in the primitive cell, in our DFT code (190 atoms): 14 s on one H200.", "HISS in our DFT code: both charges' relaxations, the points of both curves, and the searches for lower electronic states (190 atoms): 207 s on one H100.", "HISS relaxation of the perfect supercell, and band edges in the primitive cell, in our DFT code (190 atoms): 28 s on one H200.", "r²SCAN in our DFT code: both charges' relaxations, the points of both curves, and the searches for lower electronic states (190 atoms): 959 s on 32 vCPUs (AMD EPYC 9755).", "r²SCAN relaxation of the perfect supercell, and band edges in the primitive cell, in our DFT code (190 atoms): 12 s on 32 vCPUs (AMD EPYC)."]}